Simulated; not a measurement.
{"formula": "Cs3Ce2PuSe6", "space_group": "C2/m", "property": "relaxed structure and formation energy", "method": {"name": "r²SCAN+rVV10", "program": "dft", "known_error": "On compounds of Pa to Cm in our tests, with or without rVV10, it missed over 50 measured formation enthalpies by 0.07 to 0.08 eV per atom and 147 volumes by 2.2% on average."}, "notes": ["A learned potential took the relaxation's first steps, and DFT finished it. No distortion of lower symmetry was looked for, except any that an order of spins or orbitals brings, so the crystal may be unstable against one.", "The hull is built from a list of measured and predicted phases of these elements, in the same method. Most of those were relaxed by a learned potential and then loosely by DFT, which in a few left the potential's cell as it was.", "In our tests the cohesive energies of Th to Cm missed by up to 1 eV per atom.", "The density takes Pu's mass number as 244.", "A label such as Cs1 counts that element's sites, in the structure's order.", "The formation energy is relative to bcc Cs, fcc Ce, distorted δ-Pu (not its usual form, antiferromagnetic in r²SCAN+rVV10, unlike the real metal) and trigonal Se.", "Our list of phases has no other structure of this formula, so none was compared.", "r²SCAN leaves the 4f electron of trivalent Ce at the Fermi level, which can make an insulator a metal. A partly filled 4f shell has several states in r²SCAN, and a calculation can end in one that is up to 0.1 eV per atom above the lowest.", "A partly filled 5f shell has several states in r²SCAN, and a calculation can end in one that is up to 0.1 eV per atom above the lowest, with another gap and another ranking of the magnetic orders.", "The moments on plutonium are the spins alone, without the orbital moment, which opposes the spin and is usually as large or larger. The real moments on plutonium, and their order, may be quite different, or they may vanish. With five 5f electrons plutonium's real moment is about 1 μB at most, and with six it is zero, so a larger spin here doesn't mean a larger real moment.", "Plutonium has no stable isotope, so this crystal is radioactive.", "r²SCAN+rVV10 can choose the wrong magnetic order, or give one to a crystal that really has none.", "The moment on Ce is the spin alone, without the orbital moment, which opposes the spin and is usually larger."], "caution": "Some of these results are doubtful; see the notes after them.", "values": {"formation_energy_eV_per_atom": -1.959, "energy_above_hull_meV_per_atom": 1, "cohesive_energy_eV_per_atom": 4.54, "band_gap_eV": 0.42, "gap_is_direct": true, "least_direct_gap_eV": 0.42, "density_g_per_cm3": 5.6, "volume_Å3_per_atom": 34.53, "magnetic_order": "ferromagnetic", "kind_of_order_is_decided_in_this_method": false, "net_moment_μB_per_formula_unit": 7.0, "dimensions_of_bonding": 3, "is_polar": false, "nearest_neighbours_Å": {"Pu–Se": 2.95, "Ce–Se": 2.99, "Cs–Se": 3.59}, "neighbours": {"Cs1": "6 Se (4 at 3.60 and 2 at 3.63 Å)", "Cs2": "6 Se (2 at 3.59, 2 at 3.60 and 2 at 3.62 Å)", "Ce": "6 Se (2 at 2.99 and 4 at 3.00 Å) [CeSe₆ octahedron, angles 84 to 95°]", "Pu": "6 Se (2 at 2.95 and 4 at 2.96 Å) [PuSe₆ octahedron, angles 85 to 95°]", "Se1": "1 Pu at 2.95 Å, 2 Ce at 3.00 Å and 3 Cs (2 at 3.60 and 1 at 3.63 Å)", "Se2": "1 Pu at 2.96 Å, 2 Ce at 2.99 and 3.00 Å and 3 Cs (1 at 3.59, 1 at 3.60 and 1 at 3.62 Å)"}, "lowest_mixture_of_other_formulas": [{"formula": "CsCeSe2", "space_group": "R-3m", "share_of_atoms": 0.667, "formation_energy_eV_per_atom": -2.023, "structure_is_by_analogy": true}, {"formula": "CsPuSe2", "space_group": "P6_3/mmc", "share_of_atoms": 0.333, "formation_energy_eV_per_atom": -1.832, "structure_is_from": "Alexandria"}], "energy_above_that_mixture_meV_per_atom": 1}, "structure": {"cell": {"a": 7.577, "b": 13.18, "c": 8.678, "beta": 107.01}, "sites": [["Cs", "2a", 0, 0, 0], ["Cs", "4g", 0, 0.3321, 0], ["Ce", "4h", 0, 0.1665, 0.5], ["Pu", "2d", 0, 0.5, 0.5], ["Se", "4i", 0.2348, 0, 0.6908], ["Se", "8j", 0.2272, 0.335, 0.69]], "relaxed_in": "r²SCAN+rVV10", "before_relaxation": {"source": "a calculated one from the Alexandria database", "space_group": "C2/m", "cell": {"a": 7.632, "b": 13.217, "c": 8.737, "beta": 106.94}, "sites": [["Cs", "2a", 0, 0, 0], ["Cs", "4g", 0, 0.3335, 0], ["Ce", "4h", 0, 0.1667, 0.5], ["Pu", "2d", 0, 0.5, 0.5], ["Se", "4i", 0.2292, 0, 0.687], ["Se", "8j", 0.2289, 0.3335, 0.687]]}}, "notes_on_the_results": {"notes": ["Through its 6 Se, Ce shares edges with 3 Ce and 3 Pu. Through its 6 Se, Pu shares edges with 6 Ce. That count leaves out Cs.", "The magnetic order is undecided, since the states that were compared may fill their orbitals differently.", "The band gap is direct, at a point near k = (0.25, 0, 0.25). Both edges of the gap belong to the majority spin. The valence bands are as high at Γ, to within 0.01 eV. r²SCAN puts the filled 5f levels of plutonium too high and the empty ones too low, so the real gap may be much wider than r²SCAN's. Here k is in the reciprocal axes of the conventional cell.", "Its bands and formation energy have no values with spin–orbit coupling, since the further runs for that didn't find the crystal's gap again, even without the coupling. In r²SCAN+rVV10 their gaps are 0.52 eV with it and 0.20 eV without it, on their own k-mesh."]}, "run_times": {"relaxation_and_ground_state": ["The learned potential PET-OMat, first guess at the structure, which DFT may not use (12 atoms): 11 s on 4 vCPUs (AMD EPYC).", "r²SCAN+rVV10 single point (12 atoms, 3×3×3 k-mesh, spin-polarised): 3.8 min on 4 vCPUs (AMD EPYC).", "r²SCAN+rVV10 single point, 16 runs (spin-polarised): from 55 s (12 atoms, 4×4×4 k-mesh, light settings) to 58 min (24 atoms, 60 k-points) on 16 vCPUs, summing to 2.1 h.", "r²SCAN+rVV10 single point, 2 runs (24 atoms, 60 k-points, spin-polarised): 18 to 19 min each on 32 vCPUs (AMD EPYC).", "r²SCAN+rVV10 relaxation, 3 runs (spin-polarised): from 2.6 min (12 atoms, 100 k-points, 3 steps) to 6.7 min (24 atoms, 30 k-points, 3 steps) on 16 vCPUs, summing to 15 min.", "r²SCAN+rVV10 relaxation, 2 runs (24 atoms, spin-polarised, 2 steps): 16 min (24 k-points) and 24 min (60 k-points) on 32 vCPUs (AMD EPYC).", "r²SCAN+rVV10 relaxation, with its SCF unconverged, 2 runs (24 atoms, spin-polarised): 7.6 min (24 k-points) and 8.4 min (60 k-points) on 16 vCPUs (Intel Xeon).", "r²SCAN+rVV10 single point with band energies, 5 runs (12 atoms, spin-polarised): from 87 s (100 k-points, bands at 31 k-points) to 6.0 min (100 k-points, bands at 120 k-points) on 16 vCPUs, summing to 18 min.", "r²SCAN+rVV10+SOC single point with band energies, 2 runs (12 atoms, 30 k-points): 7.1 min (bands at 16 k-points) and 22 min (with a search for the band edges over many further k-points) on 16 vCPUs (Intel Xeon).", "Together these used 96 vCPU-hours."]}}